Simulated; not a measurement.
{"formula": "Mg6HfS8", "space_group": "Fm-3m", "property": "lattice thermal conductivity", "of": {"temperature_K": 600}, "method": {"name": "the phonons' Boltzmann equation with three-phonon, four-phonon and isotope scattering, and wave-like tunnelling between branches, on forces from r²SCAN", "program": "The DFT code, phono3py 4.13 and FourPhonon 1.3, with our own scripts for the force constants", "known_error": "In our test of r²SCAN near 300 K on 7 crystals with such strongly damped phonons, it was typically a factor of 1.4 from the measured value, and mostly too low."}, "notes": ["The crystal is taken as perfectly ordered, and any mixing of its elements on one kind of site, as in a solid solution, would usually lower the conductivity, and greatly if their masses differ widely.", "The conductivity is a mean over directions, for the perfect lattice as it is at 0 K, whether or not that survives to this temperature.", "The force constants were fitted to the forces in 42 randomly displaced supercells, with Born charges found by perturbation theory with r²SCAN.", "The strongest bonds set the cubic forces' share, which says little of a loosely held atom.", "The carriers' medians are weighted by the heat that each mode carries, and that of the free path needn't be the product of the other two. These medians follow whichever modes still carry the heat, so more scattering can raise them.", "Branches are counted from the lowest at each wavevector.", "The phonons' mesh has 729 wavevectors, and a listed mode's share of the heat is that of all its equivalent wavevectors together. The modes nearest Γ also stand for the longer waves that the mesh misses, so their shares, and those of the lowest frequencies, depend on the mesh. The four-phonon rates are sampled at random, so the lifetime and share of a mode that is scattered mostly that way can be far off.", "Tunnelling between branches is in the conductivity, and is left out of the shares of the heat and of the medians.", "An element's sites are numbered in the order in which the structure lists them.", "Wavevectors q are in the reciprocal axes of the conventional cell.", "The values leave out spin–orbit coupling.", "The remaining notes are on the crystal's structure and ground state.", "The gap in r²SCAN is typically 20 to 30% too narrow, by our tests."], "caution": "Some of these results are doubtful; see the notes after them.", "structure": {"cell": {"a": 10.428}, "sites": [["Mg", "24d", 0, 0.25, 0.25], ["Hf", "4a", 0, 0, 0], ["S", "8c", 0.25, 0.25, 0.25], ["S", "24e", 0.2441, 0, 0]], "relaxed_in": "r²SCAN", "starting_structure": "a calculated one, made by putting other elements into a structure from the Materials Project or the Crystallography Open Database and relaxing it with the learned potential PET-OMat"}, "values": {"conductivity_W_per_m_K": 1.9, "isotopically_pure_conductivity_W_per_m_K": 1.9, "conductivity_in_100_nm_grains_W_per_m_K": 1.7, "frequency_below_which_heat_is_carried_in_100_nm_grains_cm-1": {"50%": 105, "90%": 253}, "percent_of_heat_by_the_lowest_three_branches_in_100_nm_grains": 47, "lattice_thermal_diffusivity_mm2_per_s": 0.89, "isochoric_heat_capacity_MJ_per_m3_K": 2.14, "heat_carriers": {"median_free_path_nm": 4.9, "median_speed_km_per_s": 2.7, "median_lifetime_ps": 2.6, "percent_of_heat_capacity_that_carries_half_the_heat": 1.2}, "frequency_below_which_heat_is_carried_cm-1": {"50%": 63, "90%": 239}, "percent_of_heat_by_frequency_cm-1": {"0 to 50": 40, "50 to 100": 17, "100 to 150": 15, "150 to 200": 10, "200 to 250": 8, "250 to 300": 4, "over 300": 4}, "percent_of_heat_by_branch": {"1": 14, "2": 23, "3": 20, "4": 3, "5": 5, "6": 3, "7 to 45": 33}, "modes_that_carry_the_most_heat": [{"branch": 3, "at": "q = (1/9, 1/9, 1/9)", "equivalent_wavevectors": 8, "frequency_cm-1": 38, "speed_km_per_s": 5.7, "lifetime_ps": 16, "percent_of_heat": 11.5}, {"branch": 1, "at": "q = (2/9, 0, 0)", "equivalent_wavevectors": 6, "frequency_cm-1": 26, "speed_km_per_s": 3.5, "lifetime_ps": 31, "percent_of_heat": 6.0}, {"branch": 2, "at": "q = (2/9, 0, 0)", "equivalent_wavevectors": 6, "frequency_cm-1": 26, "speed_km_per_s": 3.5, "lifetime_ps": 31, "percent_of_heat": 6.0}, {"branch": 2, "at": "q = (2/9, 2/9, 0)", "equivalent_wavevectors": 12, "frequency_cm-1": 37, "speed_km_per_s": 3.4, "lifetime_ps": 15, "percent_of_heat": 4.6}, {"branch": 2, "at": "q = (1/3, 1/9, 1/9)", "equivalent_wavevectors": 24, "frequency_cm-1": 41, "speed_km_per_s": 2.9, "lifetime_ps": 5.9, "percent_of_heat": 2.4}, {"branch": 3, "at": "q = (2/9, 2/9, 0)", "equivalent_wavevectors": 12, "frequency_cm-1": 56, "speed_km_per_s": 4.2, "lifetime_ps": 4.3, "percent_of_heat": 2.0}, {"branch": 3, "at": "q = (1/3, 1/9, 1/9)", "equivalent_wavevectors": 24, "frequency_cm-1": 62, "speed_km_per_s": 3.5, "lifetime_ps": 3.3, "percent_of_heat": 1.9}, {"branch": 2, "at": "q = (1/9, 1/9, 1/9)", "equivalent_wavevectors": 8, "frequency_cm-1": 22, "speed_km_per_s": 3.4, "lifetime_ps": 7.0, "percent_of_heat": 1.8}], "heat_capacity_weighted_anharmonic_linewidth_percent_of_frequency": 5.4, "cubic_forces_at_classical_thermal_displacements_percent_of_harmonic": 25, "four_phonon_percent_of_heat_carrying_phonons_scattering": 16, "tunnelling_percent_of_conductivity": 32}, "ground_state": {"method": "r²SCAN", "program": "dft", "energy_above_hull_meV_per_atom": 10, "magnetic_order": "none"}, "notes_on_the_results": {"notes": ["The conductivity would be 16% higher without four-phonon scattering, and unchanged in the relaxation-time approximation.", "Our own correction for the longest sound waves, which phono3py's mesh samples poorly, gives 9% of the conductivity.", "The grains' walls are taken to scatter every phonon. The conductivity in grains includes 0.61 W/(m K) of tunnelling, which was calculated again with the walls' scattering added to the modes' widths.", "Tunnelling isn't calculated again for the mean values without four-phonon scattering and with one isotope of each element, but is held at 0.61 W/(m K).", "By the fitted force constants, the lowest optical mode at Γ is 88 cm⁻¹, with 55% of its kinetic energy on Hf, 27% on Mg and 18% on S; and the lowest mode of the waves that double the cell, at L, is 60 cm⁻¹, moving the atoms mostly across the wavevector, with 73% of its kinetic energy on Hf and 21% on S (20% on S2). A mode can be low because its atoms are heavy, so these shares needn't show which atom is held most loosely.", "At 600 K its phonons are strongly damped. Heat then also shifts their frequencies, which is left out, and can change the value by a third or more.", "A separate calculation of its harmonic spectrum, by frozen waves, found no imaginary mode at its own wavevectors."]}, "run_times": {"this_property": ["Drawing of randomly displaced supercells: 1 s on 4 vCPUs (Intel Xeon).", "r²SCAN single point, 46 runs: from 8 s (45 atoms, 9 k-points) to 31 s (75 atoms, 12 k-points) on 16 vCPUs (AMD EPYC), summing to 12 min.", "r²SCAN DFPT permittivity and Born charges with their ground state (15 atoms, 4×4×4 k-mesh, further k-points of its own for the field's response): 11 s on 16 vCPUs (AMD EPYC).", "phono3py and FourPhonon, phonon Boltzmann transport with three-phonon scattering and randomly sampled four-phonon processes, after a fit of force constants to given forces (15 atoms, 729 three-phonon q-points): 1.7 min on 16 vCPUs (Intel Xeon).", "Together these used 3.7 vCPU-hours."]}}